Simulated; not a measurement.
{"material": "amorphous SiO₂/largely crystalline HfO₂ with an oxide layer of 75% Te and 25% Ga", "family": "dipole layers between amorphous silica and largely crystalline hafnia", "design": {"dopant": "Ga", "codopant": "Te", "share": 75}, "added_cations_1e14_per_cm2": {"Ga": 1.81, "Te": 5.44}, "method": "Learned potentials made this structure. NEP89 quenched the two films, and PET-MAD relaxed them, and then, with every mass set to 25 u, melted the middle of the stack at 5000 K, held it at 3200 K for 4.5 ps, cooled it to 1400 K in 9 ps and then to 100 K, and relaxed it. r²SCAN at 500 eV (PAW, Γ point, dipole correction) then relaxed it for up to 12 steps, towards 0.12 eV/Å. Atoms tagged 0 stayed where the potentials put them, and those tagged 2 moved as one body. The undoped stacks' and crystalline oxides' values were calculated beforehand in the DFT code, with the same PAW files. A threshold shift is the vacuum step of a blank, which is the same stack with a layer of HfO₂, less this stack's.", "check_against_measurements": "This method missed its check: for six elements, differences between mean shifts were 0.32 V off, where 0.25 was allowed and predicting no change gives 0.44. That supports a large change's direction, and not its size. The other quantities are unchecked. No measured shift was compared for Ga. No measured shift was compared for Te.", "limits": "There is no silicon channel, gate metal or fixed charge, and the layer was put at the interface by hand. The potentials have no explicit long-range electrostatics. PET-MAD's energies favour large dipoles more than r²SCAN's do, so it probably exaggerates differences between layers. The slab's free faces can set its gap. The melt's height is fixed by an assumed volume for each oxide, which the added thickness mostly repeats.", "note": "This is one small glass. Its step scatters from glass to glass by 0.6 to 1.2 V, depending on the layer, so only the mean of many is a prediction. A state's shares are as the DFT code divides it among the atoms, and another division would give other shares.", "zero_of_the_shifts": "The blank only adds HfO₂ to HfO₂, which should shift nothing, yet its vacuum step lies 0.26 ± 0.05 V from that of the stack with no layer, for an unknown cause. So the zero of these shifts is unsure by about that much, and those from the blank were mostly more negative than the measured ones.", "threshold_shift_of_all_cells_V": {"mean": -0.64, "standard_error": 0.068, "cells": 127, "mean_from_the_stack_with_no_layer": -0.374}, "r2SCAN": {"vacuum_step_hafnia_less_silica_eV": -0.977, "slab_gap_eV": 3.225, "highest_filled_state_shares": {"Si": 0.0, "O": 0.73, "Hf": 0.03, "Te": 0.23, "Ga": 0.0}, "lowest_empty_state_shares": {"Si": 0.05, "O": 0.44, "Hf": 0.0, "Te": 0.5, "Ga": 0.0}, "threshold_shift_V": -0.956, "largest_force_left_eV_per_angstrom": 0.793, "dopants": {"Ga": {"effective_coordination_number": 3.88, "oxygen_bond_angstrom": 1.858, "share_of_its_oxygens_on_Si": 0.12, "share_of_its_oxygens_on_Hf": 0.5}, "Te": {"effective_coordination_number": 3.5, "oxygen_bond_angstrom": 1.935, "share_of_its_oxygens_on_Si": 0.45, "share_of_its_oxygens_on_Hf": 0.3}}, "Si_O_Si_bridges": 43, "oxygens_on_one_Si": 11, "O_O_bonds": 0}, "structure_from_the_learned_potentials": {"cell_angstrom": [10.5, 10.5, 30.0], "elements": "Si O O O O Si Si O O O Si O Si O O Si Si O Si Si O O O O O O O Si O O Si O O O O O O O Si O Si Si O O Si O Si O O O O Si O O O O Si O O O Si O O Si O O Si O O Si Si Si O Hf Hf O O O O O O O O Hf O Hf O O O O O Hf O Hf O Hf O O O O O Hf Hf O O Hf Hf O O O O O Hf Hf O O O O Hf Hf O O O O Hf Hf O O O O Hf Hf O O Hf Hf O Hf Hf O O O Hf O O O O O O O O Te Ga Ga O O O O Te O Te O O Te Te Te O", "tags": "00000101101101110010101010110010110000110110010101101101111000011010010022122212111111222121212112212111221211122211112212211211122222211221221111111111111111111111111", "positions_angstrom": [[2.89, 8.423, 5.947], [7.888, 6.806, 6.295], [8.286, 2.009, 7.273], [9.665, 8.575, 5.799], [4.387, 8.602, 5.371], [6.082, 3.949, 14.712], [6.776, 9.222, 8.828], [4.259, 3.421, 9.925], [8.451, 6.546, 13.019], [8.072, 8.752, 7.964], [0.75, 9.661, 12.287], [0.122, 5.156, 10.451], [1.938, 3.24, 7.014], [7.152, 10.405, 9.863], [6.11, 6.308, 11.848], [9.171, 5.736, 10.071], [1.843, 8.073, 8.488], [3.144, 2.26, 6.534], [8.871, 7.837, 12.116], [1.388, 6.0, 6.489], [6.325, 2.153, 10.674], [4.971, 0.527, 5.782], [5.068, 8.736, 12.143], [1.742, 9.541, 5.59], [8.104, 4.877, 10.985], [8.966, 5.626, 8.483], [9.056, 7.292, 10.591], [7.404, 5.477, 12.33], [0.643, 9.047, 7.947], [0.4, 2.81, 6.71], [0.668, 1.155, 10.133], [2.182, 4.626, 6.251], [3.839, 6.989, 10.931], [3.2, 3.114, 18.954], [7.006, 9.18, 5.536], [5.868, 2.868, 6.226], [1.496, 6.551, 8.02], [10.315, 5.756, 6.191], [2.406, 7.532, 11.446], [6.135, 8.009, 9.768], [8.16, 8.385, 6.37], [7.103, 0.846, 11.19], [8.552, 1.149, 11.809], [10.125, 0.452, 6.319], [8.85, 5.644, 6.86], [2.269, 1.52, 10.087], [0.329, 9.528, 6.409], [1.761, 8.047, 10.064], [4.987, 1.571, 8.285], [0.138, 2.318, 11.164], [1.647, 6.304, 12.204], [9.874, 1.693, 7.291], [2.197, 8.883, 12.388], [6.126, 0.505, 12.475], [2.157, 7.042, 5.511], [7.697, 8.944, 12.208], [5.357, 7.537, 11.108], [2.262, 3.938, 11.282], [0.476, 10.2, 10.778], [5.635, 9.435, 7.701], [4.702, 1.822, 6.693], [6.578, 3.609, 8.587], [3.113, 8.473, 7.564], [1.009, 4.846, 11.771], [3.589, 8.656, 18.886], [1.97, 3.516, 8.599], [2.689, 3.112, 9.971], [10.328, 1.296, 8.776], [8.047, 4.34, 6.396], [5.55, 2.658, 9.369], [7.188, 3.207, 7.118], [5.518, 9.542, 6.088], [3.514, 2.097, 22.801], [0.013, 0.626, 24.194], [5.446, 7.572, 19.384], [7.009, 2.096, 22.805], [5.258, 4.584, 24.571], [5.264, 7.025, 24.622], [1.856, 8.568, 20.958], [5.265, 9.833, 24.567], [0.538, 0.486, 13.228], [9.116, 8.639, 20.542], [8.952, 5.877, 19.716], [0.306, 9.779, 20.504], [0.616, 8.695, 18.695], [0.393, 10.279, 17.226], [0.01, 4.624, 22.614], [0.008, 7.348, 22.808], [0.018, 9.875, 22.61], [9.253, 9.007, 16.971], [1.766, 9.83, 24.565], [9.035, 7.658, 18.808], [3.511, 4.625, 22.615], [2.166, 7.189, 18.73], [0.011, 2.099, 22.808], [7.04, 4.48, 20.452], [3.946, 6.118, 19.339], [3.511, 7.345, 22.811], [8.759, 4.584, 24.569], [10.314, 3.393, 18.833], [7.016, 7.344, 22.802], [3.406, 4.485, 20.391], [8.325, 2.961, 17.308], [7.023, 3.258, 15.789], [1.765, 1.772, 24.617], [3.514, 0.626, 24.192], [3.603, 9.949, 20.505], [8.757, 7.028, 24.629], [7.136, 7.94, 18.355], [4.623, 0.889, 19.732], [8.752, 3.511, 21.039], [3.517, 9.87, 22.61], [7.012, 5.878, 24.198], [8.76, 3.214, 23.096], [5.221, 3.658, 20.904], [7.07, 3.722, 18.591], [9.23, 1.033, 16.552], [10.386, 0.625, 19.036], [7.01, 0.628, 24.196], [8.761, 8.464, 23.093], [7.054, 1.326, 17.69], [1.759, 4.58, 24.57], [8.765, 9.837, 24.562], [1.618, 3.413, 20.954], [1.389, 2.161, 19.242], [1.761, 8.461, 23.093], [0.204, 4.122, 12.978], [1.547, 5.801, 20.036], [5.188, 8.7, 20.968], [5.259, 1.777, 24.624], [5.26, 3.216, 23.096], [5.264, 8.462, 23.095], [1.755, 7.023, 24.623], [7.012, 9.874, 22.613], [0.007, 5.876, 24.199], [5.057, 1.768, 18.019], [6.344, 6.258, 20.429], [1.762, 3.214, 23.094], [3.508, 5.876, 24.201], [5.006, 2.996, 13.916], [8.759, 1.777, 24.623], [7.012, 4.622, 22.614], [10.36, 4.646, 20.424], [0.263, 6.448, 17.616], [2.379, 2.152, 14.426], [1.888, 9.506, 16.179], [4.516, 8.099, 15.324], [1.553, 1.58, 17.253], [4.713, 0.094, 17.076], [9.419, 4.318, 16.249], [10.201, 8.509, 12.695], [0.249, 5.56, 15.929], [2.519, 2.749, 16.197], [3.657, 9.712, 15.942], [7.734, 0.058, 14.613], [4.325, 0.092, 14.334], [1.91, 0.66, 20.515], [3.0, 6.6, 16.928], [3.719, 6.404, 15.231], [5.342, 5.343, 15.294], [3.815, 1.641, 13.358], [7.039, 4.39, 13.443], [1.748, 4.429, 16.042], [6.305, 9.409, 13.528], [7.7, 10.25, 16.537], [9.9, 2.099, 12.893], [4.26, 2.845, 16.552]]}, "structure_after_r2SCAN": {"cell_angstrom": [10.5, 10.5, 30.0], "elements": "Si O O O O Si Si O O O Si O Si O O Si Si O Si Si O O O O O O O Si O O Si O O O O O O O Si O Si Si O O Si O Si O O O O Si O O O O Si O O O Si O O Si O O Si O O Si Si Si O Hf Hf O O O O O O O O Hf O Hf O O O O O Hf O Hf O Hf O O O O O Hf Hf O O Hf Hf O O O O O Hf Hf O O O O Hf Hf O O O O Hf Hf O O O O Hf Hf O O Hf Hf O Hf Hf O O O Hf O O O O O O O O Te Ga Ga O O O O Te O Te O O Te Te Te O", "tags": "00000101101101110010101010110010110000110110010101101101111000011010010022122212111111222121212112212111221211122211112212211211122222211221221111111111111111111111111", "positions_angstrom": [[2.89, 8.423, 5.947], [7.888, 6.806, 6.295], [8.286, 2.009, 7.273], [9.665, 8.575, 5.799], [4.387, 8.602, 5.371], [6.16, 3.761, 14.788], [6.776, 9.222, 8.828], [4.262, 3.472, 9.879], [8.479, 6.64, 12.991], [8.072, 8.752, 7.964], [0.797, 9.726, 12.304], [0.191, 5.17, 10.432], [1.938, 3.24, 7.014], [7.199, 10.484, 9.734], [6.162, 6.227, 11.81], [9.228, 5.734, 10.072], [1.843, 8.073, 8.488], [3.144, 2.26, 6.534], [8.958, 7.88, 12.058], [1.388, 6.0, 6.489], [6.288, 2.163, 10.664], [4.971, 0.527, 5.782], [5.21, 8.592, 12.392], [1.742, 9.541, 5.59], [8.202, 4.886, 11.034], [8.966, 5.626, 8.483], [9.155, 7.302, 10.552], [7.477, 5.471, 12.388], [0.643, 9.047, 7.947], [0.4, 2.81, 6.71], [0.683, 1.19, 10.133], [2.182, 4.626, 6.251], [3.892, 7.09, 10.979], [3.728, 3.194, 18.377], [7.006, 9.18, 5.536], [5.868, 2.868, 6.226], [1.496, 6.551, 8.02], [10.315, 5.756, 6.191], [2.44, 7.591, 11.457], [6.15, 8.091, 9.853], [8.16, 8.385, 6.37], [7.16, 0.876, 11.08], [8.607, 1.231, 11.657], [10.125, 0.452, 6.319], [8.85, 5.644, 6.86], [2.289, 1.54, 10.074], [0.329, 9.528, 6.409], [1.797, 8.067, 10.06], [4.987, 1.571, 8.285], [0.199, 2.365, 11.17], [1.69, 6.352, 12.203], [9.874, 1.693, 7.291], [2.253, 8.961, 12.372], [6.208, 0.417, 12.328], [2.157, 7.042, 5.511], [7.824, 9.027, 12.059], [5.432, 7.527, 11.2], [2.316, 3.982, 11.275], [0.496, 10.243, 10.794], [5.635, 9.435, 7.701], [4.702, 1.822, 6.693], [6.578, 3.609, 8.587], [3.113, 8.473, 7.564], [1.064, 4.883, 11.769], [4.036, 8.85, 18.234], [1.97, 3.516, 8.599], [2.701, 3.134, 9.972], [10.328, 1.296, 8.776], [8.047, 4.34, 6.396], [5.538, 2.674, 9.357], [7.188, 3.207, 7.118], [5.518, 9.542, 6.088], [4.013, 2.126, 22.227], [0.512, 0.655, 23.62], [5.854, 7.63, 18.756], [7.509, 2.125, 22.232], [5.758, 4.613, 23.997], [5.764, 7.054, 24.048], [2.36, 8.592, 20.34], [5.765, 9.862, 23.994], [0.562, 0.555, 13.242], [9.618, 8.66, 20.044], [9.279, 5.911, 19.303], [0.789, 9.85, 19.964], [1.054, 8.831, 18.169], [0.855, 10.39, 16.731], [0.51, 4.653, 22.04], [0.507, 7.377, 22.235], [0.518, 9.904, 22.036], [9.654, 9.165, 16.58], [2.265, 9.859, 23.991], [9.479, 7.697, 18.31], [4.01, 4.654, 22.042], [2.533, 7.332, 18.337], [0.511, 2.128, 22.234], [7.527, 4.609, 19.955], [4.304, 6.232, 18.666], [4.011, 7.374, 22.238], [9.259, 4.613, 23.996], [10.75, 3.44, 18.324], [7.515, 7.372, 22.229], [3.902, 4.602, 19.828], [8.883, 2.985, 16.98], [7.405, 3.108, 15.61], [2.265, 1.801, 24.044], [4.014, 0.655, 23.619], [4.157, 10.099, 19.95], [9.257, 7.057, 24.055], [7.604, 7.902, 17.852], [5.246, 1.098, 19.463], [9.243, 3.549, 20.481], [4.017, 9.899, 22.037], [7.511, 5.907, 23.624], [9.259, 3.243, 22.522], [5.682, 3.716, 20.318], [7.364, 3.633, 18.192], [9.694, 1.176, 16.089], [10.845, 0.742, 18.562], [7.51, 0.657, 23.623], [9.26, 8.493, 22.52], [7.736, 1.262, 17.605], [2.258, 4.609, 23.996], [9.265, 9.866, 23.988], [2.135, 3.496, 20.383], [1.854, 2.215, 18.765], [2.26, 8.49, 22.52], [0.284, 4.163, 12.992], [2.012, 5.896, 19.621], [5.644, 8.748, 20.36], [5.759, 1.806, 24.05], [5.76, 3.245, 22.522], [5.764, 8.491, 22.521], [2.255, 7.052, 24.05], [7.512, 9.903, 22.039], [0.506, 5.905, 23.626], [5.774, 2.113, 17.846], [6.575, 6.282, 19.884], [2.262, 3.243, 22.52], [4.008, 5.905, 23.627], [5.385, 2.865, 13.545], [9.259, 1.806, 24.049], [7.512, 4.65, 22.041], [10.808, 4.732, 19.888], [0.595, 6.47, 17.363], [2.837, 2.153, 14.313], [2.42, 9.557, 15.872], [5.13, 8.129, 15.704], [2.204, 1.548, 16.897], [5.28, 0.473, 16.873], [9.691, 4.547, 15.968], [10.276, 8.541, 12.701], [0.726, 5.555, 15.665], [3.183, 2.863, 15.996], [4.178, 9.778, 16.125], [7.964, 0.345, 14.337], [4.78, 0.05, 14.32], [2.414, 0.71, 19.993], [2.981, 6.67, 16.354], [4.231, 6.685, 14.974], [5.537, 5.345, 15.242], [4.155, 1.488, 13.193], [7.172, 4.453, 13.553], [2.001, 4.268, 16.013], [6.561, 9.469, 13.531], [8.098, 10.397, 16.24], [9.871, 2.137, 12.86], [5.004, 3.107, 16.112]]}, "run_times": ["melt and quench of 2 cells with the learned potential PET-MAD, 64 runs (167 atoms): 2,304 to 5,700 s each on 4 vCPUs (AMD EPYC, Intel Xeon).", "r²SCAN relaxation, 128 runs (167 atoms): 124 to 1,288 s each on 16 vCPUs (AMD EPYC, Intel Xeon).", "HSE06 single point, 3 runs (167 atoms): 437 to 602 s each on 16 vCPUs (AMD EPYC)."]}